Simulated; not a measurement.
{"formula": "PtAu2Sn4", "space_group": "C2/m", "property": "orbital make-up of the electronic states", "method": {"name": "r²SCAN, with Löwdin's projections of the states", "program": "our DFT code", "known_error": "In our tests on 61 crystals, our DFT code and VASP agreed within 0.05 eV on a centre and 1 point on a share nine times in ten, but another choice of orbitals often changes a share by 10 to 60% of itself, and typically moves a centre by 0.1 eV, or by 0.3 for an early metal's d and 0.7 for a metal's p."}, "notes": ["Our DFT code projects the states on free atoms' orbitals, made orthogonal by Löwdin's method, and our own script averages over energy, so counts and shares are approximate.", "A shell's centre is the mean energy of the middle 80% of its filled states, over all its element's atoms, and its marks are the means around their 10% and 90% points. Its count includes its share of the bonds, so a formally empty shell has one too.", "Energies are from the Fermi level, and states are counted down to −12 eV, or −17 for Sn 5s and Sn 5p. A shell may have gaps between its marks, so its centre is a mean and needn't be a level. Weight in a distant band can pull a mark far out, and the centre too.", "Densities of states are of both spins, and are converged to about 5%, except beside narrow peaks and in dips. Those at the Fermi level are averaged over about 0.1 eV, so beside a steep edge they take in its tail.", "The rest of the states lies in shells that aren't named, such as most elements' outer s, or in no orbital, as between the atoms. Most metals' empty p shells aren't projected on, so their neighbours' counts and shares take in part of that weight.", "These states are calculated without spin–orbit coupling, which would split Au 5d, Pt 5d and Sn 5p."], "values": {"filled_shells": {"Pt 5d": {"electrons_per_atom": 9.0, "centre_eV": -3.85, "lower_mark_eV": -5.9, "upper_mark_eV": -2.1}, "Au 5d": {"electrons_per_atom": 9.6, "centre_eV": -5.15, "lower_mark_eV": -6.4, "upper_mark_eV": -3.7}, "Sn 5s": {"electrons_per_atom": 1.6, "centre_eV": -7.2, "lower_mark_eV": -9.8, "upper_mark_eV": -2.0}, "Sn 5p": {"electrons_per_atom": 2.5, "centre_eV": -3.33, "lower_mark_eV": -7.3, "upper_mark_eV": -0.6}}, "states_at_the_fermi_level_per_eV_per_atom": 0.33, "mean_states_per_eV_per_atom_in_ranges_from_the_fermi_level": {"−1.5 to 0 eV": 0.44, "−0.3 to 0 eV": 0.33, "0 to 0.3 eV": 0.33, "0 to 1.5 eV": 0.35}, "shares_at_the_fermi_level_percent": {"Sn 5p": 65, "Sn 5s": 12, "Au 5d": 7, "Pt 5d": 7, "the rest": 9}, "states_at_the_fermi_level_per_eV_per_atom_of_its_element": {"Pt 5d": 0.16, "Au 5d": 0.086, "Sn 5s": 0.072, "Sn 5p": 0.38}}, "structure": {"cell": {"a": 12.905, "b": 4.222, "c": 6.872, "beta": 120.25}, "sites": [["Pt", "2a", 0, 0, 0], ["Au", "4i", 0.2625, 0, 0.2793], ["Sn", "4i", 0.1034, 0, 0.4567], ["Sn", "4i", 0.3764, 0, 0.0316]], "relaxed_in": "r²SCAN", "starting_structure": "a calculated one from the Alexandria database"}, "ground_state": {"method": "r²SCAN", "program": "our DFT code", "energy_above_hull_meV_per_atom": 7, "magnetic_order": "none"}, "notes_on_the_results": {"notes": ["Within 1.5 eV of the Fermi level the density of states, per eV and atom and averaged over about 0.1 eV, is highest (0.51) at −0.75 eV. Within 1.5 eV of the Fermi level it is lowest (0.28) at +0.40 eV."]}, "run_times": {"this_property": ["Our DFT code, r²SCAN single point with density of states (7 atoms, 486 k-points, 3,179-point k-mesh for the density of states): 58 s on 16 vCPUs (AMD EPYC)."]}}